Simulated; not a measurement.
{"formula": "ScCu2", "space_group": "I4/mmm", "property": "relaxed structure and ground state", "method": {"name": "PBE", "program": "VASP 6.6.1", "in_general": "The crystal is relaxed with density functional theory in VASP, a plane-wave PAW code, using PBE, a GGA functional, with spin. DFT starts from a learned potential's guess (PET-MAD or PET-OMat) where that lies near the starting structure, and from the starting structure too where the guess goes far. A few collinear magnetic orders are tried wherever a moment survives, and the relaxation keeps the starting symmetry unless such an order lowers it. All this is at 0 K, for perfectly ordered crystals, without zero-point energy, spin–orbit coupling, a Hubbard U or long-range dispersion forces. VASP gives the energies, forces and stresses, and our own optimiser moves the atoms and the cell, with the stress corrected for the finite cutoff."}, "values": {"volume_Å3_per_atom": 15.29, "density_g_per_cm3": 6.23, "formation_energy_eV_per_atom": -0.265, "band_gap_eV": 0.0, "magnetic_order": "none"}, "structure": {"cell": {"a": 3.31, "c": 8.375}, "sites": [["Sc", "2a", 0, 0, 0], ["Cu", "4e", 0, 0, 0.3269]], "relaxed_in": "PBE", "starting_structure": "a calculated one from the Materials Project", "before_relaxation": {"space_group": "I4/mmm", "cell": {"a": 3.276, "c": 8.326}, "sites": [["Sc", "2a", 0, 0, 0], ["Cu", "4e", 0, 0, 0.3262]]}}, "notes_on_the_results": {"notes": ["Relaxed ScCu₂: space group I4/mmm, 3 atoms in the primitive cell, 15.29 Å³ per atom, 6.23 g/cm³", "Neighbours: Sc has 10 Cu (2 at 2.74 and 8 at 2.75 Å) and 4 Sc at 3.31 Å. Cu has 5 Cu (4 at 2.67 and 1 at 2.90 Å) and 5 Sc (1 at 2.74 and 4 at 2.75 Å).", "Formation energy: −0.265 eV per atom, from hcp Sc (space group P6_3/mmc) and fcc Cu (space group Fm-3m).", "Magnetism: no moments. No lower state came from starting with parallel spins.", "Band gap (PBE): none, so it is a metal. The density of states at the Fermi level, averaged over about 0.1 eV, is 0.40 per eV per atom."]}, "run_times": {"this_calculation": ["VASP, PBE single point, 3 runs (3 atoms, light settings): from 12 s (512 k-points) to 20 s (512 k-points, spin-polarised) on 16 vCPUs (Intel Xeon), summing to 45 s.", "The learned potential PET-OMat, finite-difference Hessian to precondition DFT's relaxation, 2 runs (3 atoms): 10 to 13 s each on 4 vCPUs.", "VASP, PBE relaxation, 2 runs (3 atoms, 2 steps): 23 s (512 k-points) and 33 s (2,304 k-points) on 16 vCPUs (Intel Xeon).", "VASP, PBE single point with band energies (3 atoms, 972 k-points, bands at 210 k-points): 19 s on 16 vCPUs (Intel Xeon).", "Together these used 34 vCPU-minutes."]}}